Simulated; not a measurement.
{"formula": "Hf2ZrNi2Pd2As4", "space_group": "Pm", "property": "relaxed structure and formation energy", "method": {"name": "r²SCAN", "program": "dft", "known_error": "On compounds other than oxides and halides in our tests, it missed measured formation enthalpies by 0.06 eV per atom and volumes by 1.6% on average. Its competing phases and elements may have used any of our builds. Put on one zero, their energies agreed within 0.13 meV per atom in nine of ten, but about one magnetic run in fifty ended in another state."}, "notes": ["A learned potential took the relaxation's first steps, and DFT finished it. No distortion of lower symmetry was looked for, except any that an order of spins or orbitals brings, so the crystal may be unstable against one.", "The values with spin–orbit coupling rest on a further run, with no atom moved. All the others leave it out.", "The hull is built from a list of measured and predicted phases of these elements, in the same method. Most of those were relaxed by a learned potential and then loosely by DFT, which in a few left the potential's cell as it was.", "In our tests the cohesive energies of 22 transition metals missed by 0.4 eV per atom on average, and a compound carries its elements' errors in proportion.", "The states at the Fermi level are averaged over about 0.1 eV.", "A label such as Hf1 counts that element's sites, in the structure's order.", "The formation energy is relative to hcp Hf, ω-Zr (lower in r²SCAN than its usual form), ferromagnetic fcc Ni, fcc Pd (ferromagnetic in r²SCAN, unlike the real metal; the moments lower that metal by about 10 meV per Pd atom) and black As (not its usual form).", "Our list of phases has no other structure of this formula, so none was compared."], "structure": {"cell": {"a": 6.561, "b": 3.854, "c": 7.388, "beta": 90.92}, "sites": [["Hf", "1a", 0, 0, 0], ["Hf", "1b", 0.4429, 0.5, 0.517], ["Zr", "1a", 0.5122, 0, 0.1304], ["Ni", "1a", 0.5965, 0, 0.7659], ["Ni", "1b", 0.3562, 0.5, 0.877], ["Pd", "1a", 0.1208, 0, 0.3902], ["Pd", "1b", 0.8213, 0.5, 0.2607], ["As", "1a", 0.2236, 0, 0.7145], ["As", "1a", 0.7257, 0, 0.467], ["As", "1b", 0.2253, 0.5, 0.1817], ["As", "1b", 0.7257, 0.5, 0.9139]], "relaxed_in": "r²SCAN", "before_relaxation": {"source": "a calculated one from the Open Quantum Materials Database", "space_group": "Pm", "cell": {"a": 6.575, "b": 3.882, "c": 7.46, "beta": 90.85}, "sites": [["Hf", "1a", 0, 0, 0], ["Hf", "1b", 0.4423, 0.5, 0.5162], ["Zr", "1a", 0.5128, 0, 0.1313], ["Ni", "1a", 0.5945, 0, 0.7646], ["Ni", "1b", 0.3498, 0.5, 0.876], ["Pd", "1a", 0.1218, 0, 0.3887], ["Pd", "1b", 0.8235, 0.5, 0.2619], ["As", "1a", 0.2189, 0, 0.7127], ["As", "1a", 0.7258, 0, 0.4664], ["As", "1b", 0.2259, 0.5, 0.182], ["As", "1b", 0.7239, 0.5, 0.9151]]}}, "values": {"formation_energy_eV_per_atom": -0.851, "energy_above_hull_meV_per_atom": 10, "cohesive_energy_eV_per_atom": 5.16, "band_gap_eV": 0.0, "states_at_fermi_level_per_eV_per_atom": 0.11, "unenhanced_sommerfeld_coefficient_mJ_per_K2_per_mol_of_atoms": 0.26, "density_g_per_cm3": 9.59, "volume_Å3_per_atom": 16.98, "magnetic_order": "none", "formation_energy_with_spin_orbit_eV_per_atom": -0.848, "band_gap_with_spin_orbit_eV": 0.0, "states_at_fermi_level_with_spin_orbit_per_eV_per_atom": 0.11, "dimensions_of_bonding": 3, "is_polar": true, "nearest_neighbours_Å": {"Ni–As": 2.37, "Pd–As": 2.48, "Hf–As": 2.59, "Zr–As": 2.72}, "neighbours": {"Hf1": "5 As (1 at 2.59, 2 at 2.71 and 2 at 2.76 Å), 3 Pd at 2.98 Å, 3 Ni (1 at 3.14 and 2 at 3.17 Å) and 2 Zr at 3.36 and 3.48 Å", "Hf2": "5 As (2 at 2.70, 2 at 2.82 and 1 at 2.84 Å), 3 Ni (1 at 2.73 and 2 at 2.84 Å), 3 Pd (2 at 3.00 and 1 at 3.15 Å) and 2 Zr at 3.48 Å [1 more As at 3.44 Å]", "Zr": "5 As (2 at 2.72, 1 at 2.83 and 2 at 2.88 Å), 3 Ni (1 at 2.76 and 2 at 2.86 Å), 3 Pd (2 at 2.95 and 1 at 3.23 Å) and 4 Hf (1 at 3.36 and 3 at 3.48 Å) [1 more As at 3.58 Å]", "Ni1": "4 As (2 at 2.37, 1 at 2.38 and 1 at 2.47 Å), 2 Ni at 2.63 Å, 1 Zr at 2.76 Å and 3 Hf (2 at 2.84 and 1 at 3.14 Å) [NiAs₄ tetrahedron, angles 103 to 115°]", "Ni2": "4 As (3 at 2.42 and 1 at 2.43 Å), 2 Ni at 2.63 Å, 3 Hf (1 at 2.73 and 2 at 3.17 Å) and 2 Zr at 2.86 Å [NiAs₄ tetrahedron, angles 105 to 114°]", "Pd1": "4 As (1 at 2.48, 2 at 2.57 and 1 at 2.66 Å), 2 Pd at 2.90 Å, 3 Hf (1 at 2.98 and 2 at 3.00 Å) and 1 Zr at 3.23 Å [PdAs₄ tetrahedron, angles 93 to 121°]", "Pd2": "4 As (2 at 2.54, 1 at 2.63 and 1 at 2.72 Å), 2 Pd at 2.90 Å, 2 Zr at 2.95 Å and 3 Hf (2 at 2.98 and 1 at 3.15 Å)", "As1": "3 Ni (2 at 2.42 and 1 at 2.47 Å), 1 Pd at 2.48 Å and 3 Hf (1 at 2.59 and 2 at 2.82 Å)", "As2": "1 Ni at 2.38 Å, 3 Pd (2 at 2.54 and 1 at 2.66 Å), 2 Hf at 2.70 Å and 1 Zr at 2.83 Å", "As3": "1 Ni at 2.42 Å, 3 Pd (2 at 2.57 and 1 at 2.72 Å), 2 Zr at 2.72 Å and 3 Hf (2 at 2.76 and 1 at 2.84 Å)", "As4": "3 Ni (2 at 2.37 and 1 at 2.43 Å), 1 Pd at 2.63 Å, 2 Hf at 2.71 Å and 2 Zr at 2.88 Å"}, "shortest_distances_of_other_pairs_Å": {"Hf–Hf": 3.85, "Zr–Zr": 3.85}, "lowest_mixture_of_other_formulas": [{"formula": "Hf3Pd4As4", "space_group": "Pm", "share_of_atoms": 0.429, "formation_energy_eV_per_atom": -0.847, "structure_is_from": "OQMD"}, {"formula": "Zr2Ni3As3", "space_group": "Pnma", "share_of_atoms": 0.335, "formation_energy_eV_per_atom": -0.861, "structure_is_from": "OQMD"}, {"formula": "Hf3Ni3As4", "space_group": "I-43d", "share_of_atoms": 0.188, "formation_energy_eV_per_atom": -0.851, "structure_is_from": "Alexandria"}, {"formula": "HfPd3", "space_group": "P6_3/mmc", "share_of_atoms": 0.035, "formation_energy_eV_per_atom": -0.881, "structure_is_from": "the Materials Project"}, {"formula": "ZrAs", "space_group": "P6_3/mmc", "share_of_atoms": 0.014, "formation_energy_eV_per_atom": -1.332, "structure_is_from": "the Materials Project"}], "energy_above_that_mixture_meV_per_atom": 10}, "notes_on_the_results": {"notes": ["Through its 5 As, Hf1 shares edges with 2 Hf, 2 Zr, 3 Ni and 3 Pd, and corners with 4 Hf (Hf–As–Hf 133 to 136°), 4 Zr, 5 Ni and 3 Pd. Through its 5 As, Hf2 shares edges with 2 Hf, 2 Zr, 3 Ni and 3 Pd, and corners with 4 Hf (Hf–As–Hf 133 to 136°), 3 Ni and 5 Pd. Through its 5 As, Zr shares edges with 4 Hf, 2 Zr, 3 Ni and 3 Pd, and corners with 4 Hf, 3 Ni and 5 Pd. Through its 4 As, Ni1 shares edges with 3 Hf, 1 Zr and 2 Ni, and corners with 3 Hf, 3 Zr, 2 Ni (Ni–As–Ni 109°) and 6 Pd. Through its 4 As, Ni2 shares edges with 3 Hf, 2 Zr and 2 Ni, and corners with 5 Hf, 2 Ni (Ni–As–Ni 105°) and 6 Pd. Through its 4 As, Pd1 shares edges with 3 Hf, 1 Zr and 2 Pd, and corners with 5 Hf, 3 Zr, 6 Ni and 2 Pd (Pd–As–Pd 97°). Through its 4 As, Pd2 shares edges with 3 Hf, 2 Zr and 2 Pd, and corners with 3 Hf, 2 Zr, 6 Ni and 2 Pd (Pd–As–Pd 99°).", "No lower state came from starting with parallel spins.", "It has no gap, as the valence and conduction bands overlap, by at least 0.30 eV.", "With spin–orbit coupling it has no gap, as the valence and conduction bands overlap by at least 0.28 eV. Without it there is none, as they overlap by at least 0.30 eV. The two overlaps come from different k-points, so a change in them needn't all be the coupling's."]}, "run_times": {"relaxation_and_ground_state": ["The learned potential PET-OMat, first guess at the structure, which DFT may not use (11 atoms): 11 s on 4 vCPUs (Intel Xeon).", "r²SCAN single point, 2 runs (11 atoms): 23 s (168 k-points, light settings) and 75 s (54 k-points, spin-polarised) on 4 vCPUs.", "r²SCAN single point, 3 runs (11 atoms): from 13 s (168 k-points, spin-polarised, light settings) to 22 s (480 k-points) on 16 vCPUs (AMD EPYC), summing to 49 s.", "r²SCAN relaxation (11 atoms, 210 k-points, 6 steps): 29 s on 16 vCPUs (AMD EPYC).", "r²SCAN single point with band energies, 3 runs (11 atoms, 240 k-points): from 15 s (bands at 25 k-points) to 75 s (bands at 1,080 k-points) on 16 vCPUs (AMD EPYC), summing to 2.1 min.", "r²SCAN single point with density of states (11 atoms, 96 k-points, 768-point k-mesh for the density of states): 21 s on 16 vCPUs (AMD EPYC).", "r²SCAN+SOC single point with density of states (11 atoms, 96 k-points, 768-point k-mesh for the density of states): 90 s on 16 vCPUs (AMD EPYC).", "r²SCAN+SOC single point with band energies (11 atoms, 96 k-points, bands at 14 k-points): 38 s on 16 vCPUs (AMD EPYC).", "Together these used 1.7 vCPU-hours."]}}